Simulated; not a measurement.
{"formula": "In3AlAs4", "space_group": "P-43m", "property": "a dopant's or impurity's charge states, levels and formation energy", "of": {"defect": "C on In's site"}, "series": ["Guests on In's site in In3AlAs4 (P-43m)", "C on In's site in different crystals"], "results": {"r²SCAN+rVV10": {"method": {"name": "r²SCAN+rVV10 supercell at one k-point, searched from several starting structures in PBEsol, corrected for its size, and set against HSE06's band edges, with the energies of the states that are stable or nearly so from a larger supercell of 96 atoms at four k-points", "program": "VASP 6.6.1 for the supercells and the alignment of the band edges, and our DFT code for the host's permittivities, gap in HSE06 and competing phases, with our own scripts for the search, the relaxations and the size correction", "known_error": "As it's run here, 16 levels of single donors were 0.12 eV from measured ones on average, or 39% of their mean depth. It gave no value for 4 more, which may be the harder ones. The tests of the method as it's run here weren't blind: the calculation, and our rules for which values count, were refined after results on those cases had been seen, though nothing was fitted to them. With earlier builds and no larger supercell, a blind test missed our pass mark on 20 donors, whose depths were 0.15 eV from measured ones on average (75% of the mean depth). Formation energies were checked only for 8 interstitial 3d metals in Si, and were 0.43 eV (16%) from measured ones on average, and mostly too low.", "formation_energies": "They are VASP's, all raised by 0.03 eV, which is our DFT code's difference from it on single points at a charge of +1, each with its own elements. That is because VASP's PAW files here are lighter."}, "values": {"host_band_gap_in_HSE06_eV": 1.04, "stable_charges": [1, 0], "transition_levels": [{"charges": "+1/0", "above_valence_band_eV": 0.98, "below_conduction_band_eV": 0.05}], "formation_energy_with_fermi_level_at_valence_band_top_eV": {"+1": 3.65, "0": 4.63, "-1": 5.98}, "formation_energy_with_fermi_level_in_mid_gap_eV": 4.17, "growth_for_these_energies": {"favours_the_defect": "most", "chemical_potentials_from_elements_at_0_K_eV": {"C": 0.0, "In": -0.72}, "in_equilibrium_with": ["the phases into which the crystal would decompose, in its place", "elemental As", "elemental C", "solid InAs from the Materials Project"]}, "unpaired_electrons": {"+1": 0, "0": 1}}, "bader_charges": {"method": "Bader's partition of r²SCAN+rVV10's density in our DFT code, on VASP's structures and spins, in units of e. They are usually much smaller than formal charges.", "by_the_cell's_charge": {"+1": {"guest": -0.82, "atom_that_it_replaces": 0.84, "nearest_neighbours": [{"element": "As", "count": 4, "mean_charge": -0.57, "in_the_perfect_crystal": -1.15}]}, "0": {"guest": -0.71, "atom_that_it_replaces": 0.84, "nearest_neighbours": [{"element": "As", "count": 4, "mean_charge": -0.68, "in_the_perfect_crystal": -1.15}]}}}, "second_code": {"method": "Our DFT code repeated the stable states in r²SCAN+rVV10 as single points on VASP's structures and spins, with its own PAW files and its own energies of the elements. It then searched each for a lower electronic state, with the spin free and the atoms held. The structures, the band edges, any change in a larger supercell and any hydrogen-like estimate are taken from the first calculation, so those aren't checked.", "levels_above_valence_band": {"(+1/0)": {"VASP_eV": 0.98, "dft_eV": 0.99, "difference_as_percent_of_the_gap": 1.0}}, "formation_energy_from_the_elements_in_mid_gap": {"VASP_eV": 4.86, "dft_eV": 4.89, "difference_as_percent": 0.6}, "search_by_charge": {"+1": "It found no state more than 0.05 eV lower.", "0": "It found no state more than 0.05 eV lower."}}, "g0w0": {"method": "Our DFT code ran G₀W₀ from r²SCAN, without spin–orbit coupling, on the host's own cell, with a k-mesh of 3×3×3, and on the defect's closed shells, with the supercell's 48 sites and one k-point. A closed shell's quasiparticle gives the level with the atoms held, and our own code corrects that for the cell's size, taking its charge as a point. VASP's energy of the relaxation that follows is added where an electron leaves, and subtracted where one arrives. A level that takes several electrons at once is the mean of its steps. These levels weren't converged in the cell's size or checked against measurements, and a d or f level can depend strongly on the functional from which G₀W₀ starts.", "host's_gap_eV": 1.07, "levels": {"(+1/0)": {"r²SCAN+rVV10's_level_as_percent_of_HSE06's_gap": 95, "G₀W₀'s_level_above_its_valence_band_eV": 1.17, "as_percent_of_its_gap": 109, "steps": [{"from_charge": 1, "to_charge": 0, "G₀W₀'s_level_with_the_atoms_held_eV": 1.47, "r²SCAN+rVV10's_relaxation_energy_eV": 0.16, "change_in_a_larger_supercell_eV": -0.13}]}}}}, "HSE06": {"method": {"name": "HSE06 supercell at one k-point, with the atoms relaxed from where r²SCAN+rVV10 left them after a search in PBEsol, and corrected for its size, with r²SCAN+rVV10's changes of energy in a larger supercell of 96 atoms at four k-points", "program": "Our DFT code, after the semilocal runs in VASP 6.6.1, with our own scripts for the search, the relaxations and the size correction", "known_error": "As it's run here, 19 levels of single donors were 0.10 eV from measured ones on average, or 32% of their mean depth. It gave no value for 1 more, which may be the harder ones. The tests of the method as it's run here weren't blind: the calculation, and our rules for which values count, were refined after results on those cases had been seen, though nothing was fitted to them. With an earlier build of VASP, no larger supercell and the atoms held, a blind test missed our pass mark on 20 donors, whose depths were 0.13 eV from measured ones on average (59% of the mean depth)."}, "values": {"host_band_gap_eV": 1.04, "stable_charges": [1, 0], "transition_levels": [{"charges": "+1/0", "rests_on": "a hydrogen-like model with r²SCAN's band mass", "above_valence_band_eV": 1.04, "below_conduction_band_eV": 0.0, "kind": "shallow donor"}]}}, "DD-RSH-CAM": {"method": {"name": "DD-RSH-CAM supercell at one k-point, with the atoms relaxed from where r²SCAN+rVV10 left them after a search in PBEsol, and corrected for its size, with r²SCAN+rVV10's changes of energy in a larger supercell of 96 atoms at four k-points", "program": "Our DFT code, after the semilocal runs in VASP 6.6.1, with our own scripts for the search, the relaxations and the size correction", "known_error": "As it's run here, 20 levels of single donors were 0.15 eV from measured ones on average, or 50% of their mean depth, and mostly too deep. The tests of the method as it's run here weren't blind: the calculation, and our rules for which values count, were refined after results on those cases had been seen, though nothing was fitted to them. With an earlier build of VASP, no larger supercell and the atoms held, a blind test missed our pass mark on 17 donors, whose depths were 0.19 eV from measured ones on average (79% of the mean depth)."}, "values": {"host_band_gap_eV": 1.15, "stable_charges": [1, 0], "transition_levels": [{"charges": "+1/0", "above_valence_band_eV": 1.1, "below_conduction_band_eV": 0.05}]}}}, "agreement": "The functionals r²SCAN+rVV10, HSE06 and DD-RSH-CAM agree that this defect can turn positive (a donor level), and that it is stable at a charge of +1 and 0. A level counts here however deep it is, and needn't dope the crystal. The one level that can be compared is (+1/0): r²SCAN+rVV10, HSE06 and DD-RSH-CAM put it 94%, 100% and 96% of the way up their gaps, and differ by 6% of the gap. In HSE06 it is taken as shallow, with a hydrogen-like model's depth. These results aren't independent: the hybrids start from r²SCAN+rVV10's structures and spins, or from each other's, and try no other charge, and r²SCAN+rVV10 takes HSE06's band edges.", "formation_energy_from_the_elements_in_mid_gap": {"about": "The guest comes from its element at 0 K, and any atom that it replaces returns to its own, so no compound limits their chemical potentials. The Fermi level is in the middle of HSE06's gap, and each method has its own lowest charge there. The elements have r²SCAN's structures and magnetic orders in each method, but for weak moments and moves worth under 0.05 eV, and any change that r²SCAN found in a larger supercell is added in each. Unless it's noted otherwise, the r²SCAN and rev-vdW-DF2 values are VASP's, shifted by our DFT code's difference from it on single points in r²SCAN. The HSE06 value comes from the same code and supercells as its levels, with no dispersion forces. The rev-vdW-DF2 value comes from single points in VASP on r²SCAN's structures and spins, at each charge within 0.5 eV of the lowest in r²SCAN. HSE06's and rev-vdW-DF2's formation energies haven't been checked against measurements.", "r²SCAN+rVV10": {"program": "VASP, shifted towards our DFT code", "charge": 1, "energy_eV": 4.89}, "HSE06": {"program": "our DFT code", "charge": 1, "energy_eV": 4.84, "by_charge_with_fermi_level_at_valence_band_top_eV": {"+1": 4.32}}, "rev-vdW-DF2": {"program": "VASP, shifted towards our DFT code", "charge": 1, "energy_eV": 3.92}, "agreement": {"on_the_sign": "they agree", "spread_eV": 0.97, "spread_as_percent_of_the_mean_size": 21}}, "explaining_quantities": {"about": "These are for the first supercell, and the charges that came out stable, except those whose energy is only an estimate. Each functional relaxes from the last one's structure, and stops once it's predicted to gain under 8 meV more (16 in r²SCAN, after its first step), so distances may be a few hundredths of an Å off its own minimum, or still the last one's. One k-point can split bonds that should be equal, by as much as 6% for a soft centre in a narrow gap, and so a splitting of that size doesn't show a real distortion. A guest's move off its site may be false too. Orbitals are Kohn–Sham ones at the supercell's one k-point, which misses the band edges, and count from that functional's own valence-band top with no correction for the cell's charge, so they aren't transition levels. The nearest atoms needn't all be bonded.", "host_band_edges_on_r²SCAN+rVV10's_structure_with_the_mean_potentials_aligned": {"r²SCAN+rVV10": {"valence_band_top_eV": 0.0, "conduction_band_bottom_eV": 0.74}, "HSE06": {"valence_band_top_eV": -0.17, "conduction_band_bottom_eV": 0.87}}, "host_static_permittivity_in_r²SCAN_principal_values": [13.6, 13.6, 13.6], "r²SCAN+rVV10": {"moments_and_shares": "within VASP's atomic spheres", "nearest_atoms_of_the_replaced_atom_Å": {"As": [2.62, 2.62, 2.63, 2.62]}, "by_charge": {"+1": {"nearest_atoms_Å": {"As": [2.09, 2.1, 2.1, 2.11]}, "guest_off_its_site_Å": 0.03, "largest_move_of_a_host_atom_Å": 0.54, "the_cell's_moment_μB": 0, "highest_filled_orbital": {"eV": -0.43, "percent_on_the_guest": 0}, "lowest_empty_orbital": {"eV": 1.16, "percent_on_the_guest": 18}}, "0": {"nearest_atoms_Å": {"As": [2.13, 2.15, 2.15, 2.15]}, "guest_off_its_site_Å": 0.01, "largest_move_of_a_host_atom_Å": 0.49, "the_cell's_moment_μB": 1, "moment_on_the_guest_μB": 0.12, "highest_filled_orbital": {"eV": 0.98, "percent_on_the_guest": 19}, "lowest_empty_orbital": {"eV": 1.24, "percent_on_the_guest": 17}}}}, "HSE06": {"moments_and_shares": "Hirshfeld's and Voronoi's, in our DFT code", "nearest_atoms_of_the_replaced_atom_Å": {"As": [2.62, 2.62, 2.63, 2.62]}, "by_charge": {"+1": {"no_atom_moved_in_this_functional": true, "nearest_atoms_Å": {"As": [2.09, 2.1, 2.1, 2.11]}, "guest_off_its_site_Å": 0.03, "largest_move_of_a_host_atom_Å": 0.54, "the_cell's_moment_μB": 0, "highest_filled_orbital": {"eV": -0.47, "percent_on_the_guest": 0}, "lowest_empty_orbital": {"eV": 1.6, "percent_on_the_guest": 10}}}}, "DD-RSH-CAM": {"moments_and_shares": "Hirshfeld's and Voronoi's, in our DFT code", "nearest_atoms_of_the_replaced_atom_Å": {"As": [2.62, 2.62, 2.63, 2.62]}, "by_charge": {"+1": {"nearest_atoms_Å": {"As": [2.09, 2.1, 2.1, 2.1]}, "guest_off_its_site_Å": 0.03, "largest_move_of_a_host_atom_Å": 0.55, "the_cell's_moment_μB": 0, "highest_filled_orbital": {"eV": -0.45, "percent_on_the_guest": 0}, "lowest_empty_orbital": {"eV": 1.6, "percent_on_the_guest": 10}}, "0": {"no_atom_moved_in_this_functional": true, "nearest_atoms_Å": {"As": [2.13, 2.15, 2.15, 2.15]}, "guest_off_its_site_Å": 0.01, "largest_move_of_a_host_atom_Å": 0.49, "the_cell's_moment_μB": 1, "moment_on_the_guest_μB": 0.12, "highest_filled_orbital": {"eV": 1.05, "percent_on_the_guest": 11}, "lowest_empty_orbital": {"eV": 1.65, "percent_on_the_guest": 10}}}}}, "structure": {"host": {"relaxed_in": "r²SCAN+rVV10", "relaxed_by": "our DFT code", "cell": {"a": 5.973}, "sites": [["In", "3c", 0, 0.5, 0.5], ["Al", "1a", 0, 0, 0], ["As", "4e", 0.2392, 0.2392, 0.2392]], "starting_structure": "an ordered model of a disordered alloy, made by putting other elements into a structure from the Materials Project or the Crystallography Open Database and relaxing it with the learned potential PET-OMat"}, "defect_in_r²SCAN+rVV10": {"supercell_vectors_Å": [[-5.973, -5.973, 5.973], [-5.973, 5.973, 5.973], [-5.973, 0.0, -11.945]], "the_16_nearest_atoms_from_the_guest_by_charge_Å": {"+1": [["As", -1.16, -1.23, 1.23], ["As", 1.17, 1.23, 1.23], ["As", -1.17, 1.24, -1.23], ["As", 1.17, -1.23, -1.24], ["Al", -0.08, -2.87, -2.86], ["Al", 0.08, -2.87, 2.85], ["Al", -0.07, 2.85, 2.88], ["Al", 0.08, 2.86, -2.89], ["In", -2.92, 2.86, 0.07], ["In", 2.93, 2.86, -0.07], ["In", -2.91, -2.89, -0.05], ["In", -2.92, -0.06, -2.88], ["In", 2.92, -2.89, 0.04], ["In", 2.93, -0.06, 2.87], ["In", -2.91, 0.04, 2.92], ["In", 2.92, 0.03, -2.93]], "0": [["As", -1.17, -1.26, 1.26], ["As", -1.17, 1.27, -1.27], ["As", 1.18, 1.27, 1.27], ["As", 1.18, -1.26, -1.27], ["Al", 0.05, -2.86, 2.86], ["Al", -0.03, -2.86, -2.88], ["Al", -0.03, 2.87, 2.88], ["Al", 0.04, 2.86, -2.89], ["In", 2.91, 2.87, -0.05], ["In", -2.91, 2.87, 0.02], ["In", -2.9, -2.88, -0.03], ["In", 2.92, -0.01, 2.87], ["In", 2.91, -2.89, 0.0], ["In", -2.91, -0.01, -2.9], ["In", -2.9, 0.02, 2.9], ["In", 2.91, 0.01, -2.92]]}}}, "notes": {"on all the methods": ["Charges from +1 to −1 were calculated, in a supercell of 48 atoms whose images lie 10.3 Å apart. There, at one mean-value k-point, away from Γ, VASP relaxed 22 defect structures with PBEsol, and then, with r²SCAN+rVV10, the best at each charge that the defect held. A relaxation stops, often at its first step in the second functional, once it is predicted to gain under 4 meV more in the first or 8 meV in the second (16 after its first step), and that gain is counted. One that runs out of steps may have up to 50 meV left. The size correction (after Kumagai and Oba) uses a static permittivity of 13.6. Of the structures in PBEsol, 12 began from random distortions, at charges of +1, 0 and −1. Where PBEsol left other forms near the best there, the lowest few were relaxed in r²SCAN+rVV10 too. That stage found no clearly lower state that is counted.", "Only the nearest neighbours are listed, so longer bonds may be left out.", "Every value leaves out spin–orbit coupling, which in r²SCAN+rVV10 narrows the host's gap by 0.10 eV (14%).", "The host was relaxed with its symmetry kept. On a coarser k-mesh that both codes took, VASP's gap with the supercell's PAW files differs from our DFT code's in HSE06 by −0.013 eV (−1.3%), and in DD-RSH-CAM by −0.074 eV (−6.4%). The conduction-band bottom is set by our DFT code's gap, so depths below it from VASP's cells would change by as much against VASP's own.", "DD-RSH-CAM's share of exact exchange comes from the electronic permittivity in r²SCAN, and wasn't made self-consistent. Fitted to the screening in the random-phase approximation on r²SCAN's bands, its inverse range is 1.17 Å⁻¹.", "The search can still miss a lower structure. In 91 settled defects of a random sample, twelve further random starting structures at each charge that they held lowered the least energy at some Fermi level by over 0.1 eV in 11, in r²SCAN's first supercell. The median of those falls was 0.4 eV (17% of the gap), and the largest 1.9 eV. Counting unstable charges too, 27 of 424 states fell by over 0.1 eV. This record's values include no such further random structures.", "To scale any error here, 0.1 eV is 9.6% of this crystal's gap in HSE06. The tests and other runs of ours that the methods' notes cite mostly used earlier builds of the programs."], "on r²SCAN+rVV10": ["Aligned by the mean electrostatic potential, HSE06's valence-band top lies 0.17 eV below r²SCAN+rVV10's, and its conduction-band bottom 0.12 eV above r²SCAN+rVV10's, whose gap is 0.74 eV with the supercell's settings. Unless it is said below, a deep level stays put while those edges move, so its depth changes by that edge's shift.", "With r²SCAN+rVV10, VASP also relaxed the states that are stable or nearly so in a larger supercell, of 96 atoms whose images lie 14.6 Å apart, and corrected them likewise. That changed their energies by +0.12 eV at +1 and −0.01 eV at 0. In that cell they and the perfect crystal were last relaxed with four k-points in place of one, which by itself changed their energies by up to 0.05 eV. The results include those changes, while the structures are the first cell's. Any other charge takes the change of the nearest one that was repeated. Counting from the valence-band top, the first cell alone gave (+1/0) shallow, under 0.01 eV from the conduction-band bottom by a hydrogen-like model. A still larger cell might move the formation energy by up to as much again, either way.", "No negative state was found to be stable in the gap (though the crossing (0/−1) lies only 0.32 eV inside the conduction band).", "At a charge of +1, it has 4 As at 2.10 Å, where In had 4 As at 2.63 Å. At a charge of 0, with one unpaired electron, it has 4 As at 2.14 Å, where In had 4 As at 2.63 Å.", "These energies put the crystal 8 meV per atom above its competing phases of other formulas, which is within the functional's error, so it is taken as level with them, which narrows the chemical potentials' range or fixes them.", "The chemical potentials rest on energies at 0 K in r²SCAN+rVV10, by our DFT code, of the elements, the host and any competing phases, each relaxed within its symmetry and searched for lower magnetic states in small cells. Those phases were picked from lists of known and predicted crystals by earlier calculations and learned potentials' estimates, so one may have been missed. Unmeasured cells that seem to be only the host with a little of the guest weren't counted."], "on HSE06": ["Our DFT code then relaxed the perfect cell and three of the defect's structures in HSE06, on the same lattice but without dispersion forces. The perfect cell's atoms hardly moved. The valence-band top and the gap of 1.04 eV are HSE06's by our DFT code for the crystal's own cell, whose atoms were relaxed likewise, but on a k-mesh and with its symmetry kept. That hardly changed the gap.", "At each structure's end our DFT code searched for a lower electronic state, with the net spin free. The atoms were held in that search, so it can miss a state that is lower only once they have moved. For the states that count it found none more than 0.03 eV lower.", "With r²SCAN+rVV10, VASP also relaxed the states that are stable or nearly so in a larger supercell, of 96 atoms whose images lie 14.6 Å apart, and corrected them likewise. That changed their energies by +0.12 eV at +1 and −0.01 eV at 0. In that cell they and the perfect crystal were last relaxed with four k-points in place of one, which by itself changed their energies by up to 0.05 eV. HSE06 wasn't run in that cell, and its energies at those charges are given the same changes. Any other charge takes the change of the nearest one that was repeated.", "As the Fermi level rises through the gap, the defect's charge goes from +1 to 0. (+1/0) is shallow: no deeper state of its electron was found, and a hydrogen-like model with a calculated band mass of 0.076 free-electron masses binds it by under 0.01 eV. No negative state was found to be stable in the gap (though the crossing (+1/−1) lies only 0.28 eV inside the conduction band).", "Counting from the valence-band top, the study from r²SCAN+rVV10's energies, in the same gap, has (+1/0) at 0.98 eV.", "At a charge of +1, it has 4 As at 2.10 Å, where In had 4 As at 2.63 Å.", "The defect's own relaxation in HSE06 gained 0.00 eV at +1, 0.00 eV at 0 and 0.01 eV at −1.", "A shallow level's depth isn't the hybrid's own, since the model takes the mass and permittivity that the study in r²SCAN used."], "on DD-RSH-CAM": ["Our DFT code then relaxed the perfect cell and three of the defect's structures in DD-RSH-CAM, on the same lattice but without dispersion forces. The perfect cell's atoms hardly moved. The valence-band top and the gap of 1.15 eV are DD-RSH-CAM's by our DFT code for the crystal's own cell, whose atoms were relaxed likewise, but on a k-mesh and with its symmetry kept. That hardly changed the gap. DD-RSH-CAM's share of exact exchange falls from 100% at short range to 9% at long range, which is the inverse of the crystal's electronic permittivity, and is half way between at 0.4 Å.", "At each structure's end our DFT code searched for a lower electronic state, with the net spin free. The atoms were held in that search, so it can miss a state that is lower only once they have moved. For the states that count it found none more than 0.03 eV lower.", "With r²SCAN+rVV10, VASP also relaxed the states that are stable or nearly so in a larger supercell, of 96 atoms whose images lie 14.6 Å apart, and corrected them likewise. That changed their energies by +0.12 eV at +1 and −0.01 eV at 0. In that cell they and the perfect crystal were last relaxed with four k-points in place of one, which by itself changed their energies by up to 0.05 eV. DD-RSH-CAM wasn't run in that cell, and its energies at those charges are given the same changes. Any other charge takes the change of the nearest one that was repeated.", "As the Fermi level rises through the gap, the defect's charge goes from +1 to 0. (+1/0) lies 1.10 eV above the valence-band top and 0.05 eV below the conduction-band bottom. No negative state was found to be stable in the gap (though the crossing (0/−1) lies only 0.31 eV inside the conduction band).", "Counting from the valence-band top, the study from r²SCAN+rVV10's energies, in HSE06's gap of 1.0 eV, has (+1/0) at 0.98 eV. That puts (+1/0) 0.05 eV below HSE06's conduction-band bottom.", "At a charge of +1, it has 4 As at 2.10 Å, where In had 4 As at 2.63 Å. At a charge of 0, with one unpaired electron and 51% of the atoms' spin on one C and four As, it has 4 As at 2.14 Å, where In had 4 As at 2.63 Å.", "The defect's own relaxation in DD-RSH-CAM gained 0.00 eV at +1, 0.00 eV at 0 and 0.00 eV at −1."]}, "run_times": ["HSE06 single point, with a search for lower states, in our DFT code (48 atoms): 304 s on 8 vCPUs (Intel Xeon).", "HSE06 relaxation, with a search for lower states, in our DFT code, 4 runs (48 atoms): 259 to 1,768 s each on 8 vCPUs (AMD EPYC, Intel Xeon).", "HSE06 band edges of the host in our DFT code, 2 runs (8 atoms): 15 to 27 s each on 16 vCPUs (Intel Xeon).", "HSE06 relaxation of the host's own cell in our DFT code (8 atoms): 22 s on 8 vCPUs (Intel Xeon).", "DD-RSH-CAM single point, with a search for lower states, in our DFT code (48 atoms): 290 s on 8 vCPUs (AMD EPYC).", "DD-RSH-CAM relaxation, with a search for lower states, in our DFT code, 4 runs (48 atoms): 138 to 1,082 s each on 8 vCPUs (AMD EPYC, Intel Xeon).", "DD-RSH-CAM band edges of the host in our DFT code, 2 runs (8 atoms): 15 to 18 s each on 16 vCPUs (AMD EPYC).", "DD-RSH-CAM relaxation of the host's own cell in our DFT code (8 atoms): 57 s on 8 vCPUs (Intel Xeon).", "HSE06 single point of a reference in our DFT code, 2 runs (1 to 4 atoms): 16 to 20 s each on 8 vCPUs (AMD EPYC).", "r²SCAN+rVV10 single point, with a search for lower states, in our DFT code, 3 runs (48 atoms): 44 to 218 s each on 8 vCPUs (AMD EPYC, Intel Xeon).", "r²SCAN+rVV10 single point of a reference in our DFT code, 2 runs (1 to 4 atoms): 3 to 4 s each on 8 vCPUs (AMD EPYC).", "G₀W₀ of the host in our DFT code (8 atoms): 101 s on 16 vCPUs (Intel Xeon).", "G₀W₀ of a doped supercell in our DFT code (48 atoms): 391 s on 16 vCPUs (Intel Xeon)."]}